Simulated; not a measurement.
{"title": "Electromigration: the electrons' wind on dissolved Cu as it jumps into a vacancy of Ta", "method": "Plane-wave PAW DFT, at 570 eV with a Fermi–Dirac smearing of 0.1 eV and no spin–orbit coupling, in a cell of 64 sites at the cold lattice. r²SCAN relaxed this named jump's ends, from shaken starts, and its path, by a nudged elastic band of five images, and searched its start and top for lower electronic states. Other routes through the crystal weren't searched here. On a spline through that band, and with no further relaxation, 11 images (half of them by symmetry) gave self-consistent Hamiltonians on 5×5×5 k-points, which the program projected on s, p and d orbitals on 2×2×2. The highest energy is that of a parabola through the top three. The wind is from our own script, and not from that program. It sets each Hamiltonian into the infinite crystal, solves for the scattered waves at the Fermi level (broadened by 0.06 eV) to all orders, fills them as a current would with one relaxation time for all, and sums their work on the atom and its yielding neighbours. Between images it interpolates the Hamiltonians by a cubic, and takes more points of that wherever the force peaks. PBEsol, RPBE and LAK take the same path, scaled to each one's own volume of the crystal, and start from the same spin state. This is a jump in the bulk, whereas atoms in a thin line mostly move along its boundaries and faces. LAK's energies aren't given.", "our tests": "From cells of 64 sites to ones of 108 or 125, r²SCAN's K changed by 1 to 11% for the own atoms of Al, Cu and Mo, by 9 µΩ·cm (over half of a value near zero) for Rh's, and by 40% for Ni in NiAl. From about 100 sites to twice as many, it changed by 7% for that jump and by 4% for one of Al in CuAl2. Twice as many images changed it by 2% or less for Mn in Cu and Nb in Al3Nb, by 3 and 12 µΩ·cm (17% and nearly all, of values near zero) for Ir in IrAl and Rh in RhSi, and by 6 to 48% for Co in Cu, Rh, Ir, W and Co2Si, whose electronic state seems to switch on the way. A band of 11 images changed it by at most 5% in five crooked jumps, and twice the broadening raised Mo's by 11%. On unrelaxed jumps in PBEsol, a rough second route through the program's own linear response gave the force at the top within about 15% in Cu and Al and 35% in Mo. The single relaxation time is untested, and matters most where electrons and holes nearly cancel.", "lab check": "This method missed its lab check. Against 14 firmly measured effective charges times resistivities, nearly all in noble or simple metals, the main method had the wrong sign in 1 (sodium, whose cold cell distorted), and erred by a factor of 1.7 on average, with a wrong sign counted as tenfold. Against 14 less certain ones it had the wrong sign in 4, and the factor was 3.3. In transition metals its sign was wrong in 3 of 4. Most measurements include the direct force, and laboratories differ severalfold. We found none for Ru, Mo, Rh, Ir, W or a compound.", "host": {"formula": "Ta", "structure": "bcc", "space group": "Im-3m (229)", "a, b and c in r²SCAN, Å": [3.305, 3.305, 3.305]}, "jump": {"sites": "from the Ta site to another", "length, Å": 2.86, "in units of a, b and c": [0.5, 0.5, 0.5]}, "result": {"about": "K is the current's work over the whole jump, divided by the jump's length, the charge e and the current density. It's negative where the atom is pushed along the electrons' flow, towards the anode, and K over the metal's resistivity is the wind's part of this jump's effective charge Z*. The field's direct force isn't in it. An element's measured Z* combines all the jumps that carry it through the crystal, and a solute's also has the flow of vacancies around it.", "the wind's coefficient K, in µΩ·cm, for a current along the jump": {"r²SCAN": 57, "PBEsol": 55, "RPBE": 55, "LAK": 41}, "K with the Fermi level 0.05 eV lower and higher, in r²SCAN": [60, 54], "direction": "As calculated, with the current along the jump, the wind pushes it against the electrons' flow in each method, and their range is 31% of their mean. K's real sign may be the opposite, since this method often had the wrong sign against the few, uncertain measurements in transition metals.", "the size of its mean force at 10 MA/cm², in r²SCAN, eV/µm": 0.057, "the highest energy over the start, with no current, eV": {"r²SCAN": 0.78, "PBEsol": 0.77, "RPBE": 0.65}, "rates": {"about": "The common logarithm of (kT/h) exp(−E/kT), per second, for this jump once the vacancy is there, with the highest energy as E. The prefactor is assumed, so it may be a power of ten or two off. In our tests, larger cells changed such barriers by up to 7%, or by up to about 2.5 powers of ten at 105 °C.", "105 °C": {"r²SCAN": 2.5, "PBEsol": 2.6, "RPBE": 4.2}, "400 °C": {"r²SCAN": 7.3, "PBEsol": 7.4, "RPBE": 8.3}}}, "along the path, in r²SCAN": {"the atom's progress along the jump at each image, Å": [-0.07, 0.21, 0.51, 0.81, 1.12, 1.43, 1.74, 2.05, 2.36, 2.65, 2.94], "energy at each image, eV": [0.0, 0.11, 0.32, 0.54, 0.71, 0.78, 0.71, 0.54, 0.32, 0.11, 0.0], "K in each stretch between images, µΩ·cm": [82, 62, 50, 42, 36, 36, 42, 50, 62, 83], "its nearest atoms in r²SCAN, Å": {"at the start": ["1 Ta at 2.80", "2 Ta at 2.81", "1 Ta at 2.85", "3 Ta at 2.87", "3 Ta at 3.26", "3 Ta at 3.28"], "at the top": ["6 Ta at 2.74"]}, "the whole defect's resistivity, µΩ·cm per at.%": {"by our script, with Ziman's formula, along the jump": {"at the start": 9.87, "at the middle image": 11.1}, "at the start, as a mean over directions": {"by that formula": 9.81, "by the program's own solver, in r²SCAN": 9.54}}}, "series": ["The electrons' wind on dissolved Cu in conductors for wiring", "The electrons' wind on atoms that jump 2.86 Å into a vacancy of Ta"], "structures, in r²SCAN": {"crystal": {"primitive vectors, Å": [[-1.6527, 1.6527, 1.6527], [1.6527, -1.6527, 1.6527], [1.6527, 1.6527, -1.6527]], "atoms, Å": ["Ta 0 0 0"], "supercell, in primitive vectors": [[4, 0, 0], [0, 4, 0], [0, 0, 4]]}, "the jump's two sites, Å": [[0.0, 0.0, 0.0], [1.6527, 1.6527, 1.6527]], "the atom and its nearest at the start, from its first site": ["Cu -0.042 -0.042 -0.043", "Ta 1.639 -1.63 -1.63", "Ta -1.631 -1.631 1.636", "Ta -1.631 1.638 -1.631", "Ta -1.687 -1.688 -1.686", "Ta 1.619 1.616 -1.7", "Ta 1.619 -1.7 1.617", "Ta -1.704 1.616 1.616", "Ta 0.111 3.208 0.11", "Ta 0.11 0.113 3.209", "Ta 3.216 0.11 0.107", "Ta -0.023 -0.024 -3.322", "Ta -0.023 -3.323 -0.024", "Ta -3.326 -0.025 -0.025", "Ta -0.003 -3.296 -3.295", "Ta -3.296 -0.003 -3.296", "Ta -3.297 -3.298 -0.002", "Ta 3.229 0.062 3.23", "Ta 0.06 3.229 3.229", "Ta 3.234 3.232 0.057"], "the atom and its nearest at the top, from its first site": ["Cu 0.826 0.826 0.826", "Ta 1.586 -1.69 1.583", "Ta 0.067 3.343 0.07", "Ta 1.586 1.582 -1.692", "Ta 0.067 0.071 3.345", "Ta 3.347 0.068 0.068", "Ta -1.695 1.585 1.585", "Ta -1.533 1.561 -1.535", "Ta 3.186 0.091 3.187", "Ta 0.088 3.188 3.19", "Ta 1.565 -1.535 -1.537", "Ta -1.539 -1.538 1.568", "Ta 3.192 3.191 0.085", "Ta 3.257 3.258 3.256", "Ta -1.605 -1.605 -1.603", "Ta 1.658 5.042 1.658", "Ta -0.006 -3.39 -0.005", "Ta -3.391 -0.008 -0.007", "Ta 5.044 1.661 1.66", "Ta 1.658 1.659 5.045", "Ta -0.006 -0.007 -3.392"]}, "run_times": ["r²SCAN relaxation of the perfect crystal (1 atoms): 8 s on 8 vCPUs (AMD EPYC).", "r²SCAN relaxations and nudged elastic band in the DFT code, in which at least one calculation stopped for want of memory (63 atoms): 6,252 s on 16 vCPUs (Intel Xeon 6975P-C).", "r²SCAN relaxations and nudged elastic band in the DFT code (63 atoms): 191 s on one H100.", "r²SCAN single points along a jump, with their models in local orbitals, in the DFT code (63 atoms): 2,899 s on 16 vCPUs (AMD EPYC 9755).", "PBEsol stresses of the perfect crystal, for its volume, in the DFT code (1 atoms): 8 s on 8 vCPUs (AMD EPYC).", "PBEsol single points along a jump, with their models in local orbitals, in the DFT code (63 atoms): 1,186 s on 16 vCPUs (AMD EPYC 9R45).", "RPBE stresses of the perfect crystal, for its volume, in the DFT code (1 atoms): 8 s on 8 vCPUs (AMD EPYC).", "RPBE single points along a jump, with their models in local orbitals, in the DFT code (63 atoms): 1,070 s on 16 vCPUs (AMD EPYC).", "LAK stresses of the perfect crystal, for its volume, in the DFT code (1 atoms): 8 s on 8 vCPUs (AMD EPYC).", "LAK single points along a jump, with their models in local orbitals, in the DFT code (63 atoms): 2,203 s on 16 vCPUs (Intel Xeon 6975P-C).", "r²SCAN residual resistivity in the DFT code (63 atoms): 307 s on 16 vCPUs (Intel Xeon 6975P-C)."]}